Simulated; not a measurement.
{"material": "amorphous Ga₀.₅Si₀.₅O₁.₀₇N₀.₄₆ on 4H-SiC", "family": "amorphous insulators on GaN and silicon carbide", "design": {"channel": "4H-SiC", "host": "Si", "guest": "Ga", "share": 0.5, "nitrogen": 0.3}, "what": "one periodic stack of amorphous Ga₀.₅Si₀.₅O₁.₀₇N₀.₄₆ and 4H-SiC(0001), with two interfaces", "formula": "Ga24C120H24N26O57Si144", "method": "Quenched from the melt with the learned potential PET-MAD, and partly relaxed in r²SCAN with the channel's inner planes held. The barriers use this stack's line-up, HSE06 edges for the channel, and dielectric-dependent PBE0 edges for the vibrating glass. The channel is two mirrored halves, whose backs are capped with hydrogen and face each other across a gap.", "check_against_measurements": {"summary": "Barriers for holes were compared with 18 photoemission values from three groups, mostly of simple oxides on GaN. A change of insulator within one group's values was 0.63 eV off, against 1.03 eV for predicting no change, but among the metal oxides alone it was hardly better than predicting no change. Barriers for electrons failed the same check (1.6 eV off, no better than no change), and oxynitrides, the interface's own dipole and the other properties are unchecked.", "properties": {"barrier for holes": {"bar": "missed, with an error in a change of 0.63 eV, where 0.5 was allowed and predicting no change gives 1.03", "least_change_taken_as_resolved": "0.65 eV"}}, "failed": {"barrier for electrons": "an error in a change of 1.63 eV, against a bar of 0.50 and 1.60 for predicting no change"}}, "known_limit": "Against 12 measured cases on GaN and SiC, ten of this method's conduction edges were within about 0.8 eV, as often high as low. MgO's was about 3 eV too low, and that of an oxide of Al and Ti 1.5 eV too high. So a change in the barrier for electrons between insulators was no better than predicting none.", "caveats": ["By our own rule, a cell is partly crystallised if its cations' strongest Bragg peak is over half a perfect crystal's. Glassy ones have 0.15 to 0.4 of it, and some lie between.", "The hybrid's gaps of these glasses can miss those of real films by about 2 eV either way. Silica's is 9.9 eV against a measured 8.9 (Afanas'ev and Stesmans, 2000), and MgO's barriers on GaN are 2.3 eV for holes and 0.1 for electrons, against a measured 1.2 and 2.8 (Supardan and colleagues, 2019)."], "against_photoemission": "This very pair wasn't compared. In the check's SiO₂ on 4H-SiC, the insulator's conduction edge over the channel's valence edge is 0.13 eV above one group's measured value, and the barrier for holes is 0.88 eV above one group's measured value. Nitrogen moves the valence edge, and this design may miss by another amount.", "quench_ps": 13.8, "partly_crystallised": false, "strongest_bragg_peak_of_the_cations": 0.198, "barriers_ev": {"electrons": 0.855, "holes": 1.301}, "r2scan_gap_at_one_k_point_ev": 2.49, "largest_force_left_ev_angstrom": 0.123, "structure_from_learned_potential": {"lattice_angstrom": [[9.228, 5.328, 0.0], [-9.228, 5.328, 0.0], [0.0, 0.0, 49.166]], "sites_fractional": [["Si", 0.9993, 0.4979, 0.5558], ["Si", 0.1629, 0.8286, 0.5575], ["Si", 0.0041, 0.0007, 0.5578], ["Si", 0.1634, 0.3309, 0.5563], ["Si", 0.3344, 0.6657, 0.5574], ["Si", 0.3324, 0.1637, 0.557], ["Si", 0.4967, 0.502, 0.5588], ["Si", 0.6703, 0.8403, 0.558], ["Si", 0.4942, 0.9964, 0.5566], ["Si", 0.6626, 0.3301, 0.5606], ["Si", 0.8299, 0.6667, 0.5583], ["Si", 0.8326, 0.1681, 0.5545], ["C", 0.1661, 0.6651, 0.5446], ["C", 0.3291, 0.9962, 0.5442], ["C", 0.1676, 0.1659, 0.5443], ["C", 0.3314, 0.4984, 0.5444], ["C", 0.5008, 0.8337, 0.5446], ["C", 0.5002, 0.3346, 0.546], ["C", 0.6646, 0.6687, 0.5456], ["C", 0.838, 0.0029, 0.5447], ["C", 0.6629, 0.1653, 0.545], ["C", 0.8299, 0.4976, 0.5463], ["C", 0.9981, 0.832, 0.5449], ["C", 0.9989, 0.3334, 0.5429], ["Si", 0.1667, 0.6665, 0.5061], ["Si", 0.3322, 0.9992, 0.506], ["Si", 0.1669, 0.1664, 0.506], ["Si", 0.3333, 0.4997, 0.5062], ["Si", 0.5002, 0.8332, 0.5062], ["Si", 0.5005, 0.3341, 0.5069], ["Si", 0.6659, 0.667, 0.5068], ["Si", 0.8344, 0.0001, 0.506], ["Si", 0.6656, 0.1669, 0.5062], ["Si", 0.8319, 0.4992, 0.5068], ["Si", 0.9997, 0.8333, 0.5064], ["Si", 0.0002, 0.3336, 0.5052], ["C", 0.1667, 0.5, 0.4935], ["C", 0.3333, 0.8333, 0.4935], ["C", 0.1667, 1.0, 0.4935], ["C", 0.3333, 0.3333, 0.4935], ["C", 0.5, 0.6667, 0.4935], ["C", 0.5, 0.1667, 0.4935], ["C", 0.6667, 0.5, 0.4935], ["C", 0.8333, 0.8333, 0.4935], ["C", 0.6667, 1.0, 0.4935], ["C", 0.8333, 0.3333, 0.4935], ["C", 0.0, 0.6667, 0.4935], ["C", 0.0, 0.1667, 0.4935], ["Si", 0.1667, 0.5, 0.455], ["Si", 0.3333, 0.8333, 0.455], ["Si", 0.1667, 1.0, 0.455], ["Si", 0.3333, 0.3333, 0.455], ["Si", 0.5, 0.6667, 0.455], ["Si", 0.5, 0.1667, 0.455], ["Si", 0.6667, 0.5, 0.455], ["Si", 0.8333, 0.8333, 0.455], ["Si", 0.6667, 1.0, 0.455], ["Si", 0.8333, 0.3333, 0.455], ["Si", 0.0, 0.6667, 0.455], ["Si", 0.0, 0.1667, 0.455], ["C", 0.1667, 0.6667, 0.4421], ["C", 0.3333, 0.0, 0.4421], ["C", 0.1667, 0.1667, 0.4421], ["C", 0.3333, 0.5, 0.4421], ["C", 0.5, 0.8333, 0.4421], ["C", 0.5, 0.3333, 0.4421], ["C", 0.6667, 0.6667, 0.4421], ["C", 0.8333, 0.0, 0.4421], ["C", 0.6667, 0.1667, 0.4421], ["C", 0.8333, 0.5, 0.4421], ["C", 0.0, 0.8333, 0.4421], ["C", 0.0, 0.3333, 0.4421], ["Si", 0.1667, 0.6667, 0.4037], ["Si", 0.3333, 0.0, 0.4037], ["Si", 0.1667, 0.1667, 0.4037], ["Si", 0.3333, 0.5, 0.4037], ["Si", 0.5, 0.8333, 0.4037], ["Si", 0.5, 0.3333, 0.4037], ["Si", 0.6667, 0.6667, 0.4037], ["Si", 0.8333, 0.0, 0.4037], ["Si", 0.6667, 0.1667, 0.4037], ["Si", 0.8333, 0.5, 0.4037], ["Si", 0.0, 0.8333, 0.4037], ["Si", 0.0, 0.3333, 0.4037], ["C", 1.0, 0.5, 0.3911], ["C", 0.1667, 0.8333, 0.3911], ["C", 0.0, 0.0, 0.3911], ["C", 0.1667, 0.3333, 0.3911], ["C", 0.3333, 0.6667, 0.3911], ["C", 0.3333, 0.1667, 0.3911], ["C", 0.5, 0.5, 0.3911], ["C", 0.6667, 0.8333, 0.3911], ["C", 0.5, 1.0, 0.3911], ["C", 0.6667, 0.3333, 0.3911], ["C", 0.8333, 0.6667, 0.3911], ["C", 0.8333, 0.1667, 0.3911], ["Si", 1.0, 0.5, 0.3525], ["Si", 0.1667, 0.8333, 0.3525], ["Si", 0.0, 0.0, 0.3525], ["Si", 0.1667, 0.3333, 0.3525], ["Si", 0.3333, 0.6667, 0.3525], ["Si", 0.3333, 0.1667, 0.3525], ["Si", 0.5, 0.5, 0.3525], ["Si", 0.6667, 0.8333, 0.3525], ["Si", 0.5, 1.0, 0.3525], ["Si", 0.6667, 0.3333, 0.3525], ["Si", 0.8333, 0.6667, 0.3525], ["Si", 0.8333, 0.1667, 0.3525], ["C", 0.1667, 0.6667, 0.3397], ["C", 0.3333, 0.0, 0.3397], ["C", 0.1667, 0.1667, 0.3397], ["C", 0.3333, 0.5, 0.3397], ["C", 0.5, 0.8333, 0.3397], ["C", 0.5, 0.3333, 0.3397], ["C", 0.6667, 0.6667, 0.3397], ["C", 0.8333, 0.0, 0.3397], ["C", 0.6667, 0.1667, 0.3397], ["C", 0.8333, 0.5, 0.3397], ["C", 0.0, 0.8333, 0.3397], ["C", 0.0, 0.3333, 0.3397], ["H", 0.1667, 0.6667, 0.3179], ["H", 0.3333, 0.0, 0.3179], ["H", 0.1667, 0.1667, 0.3179], ["H", 0.3333, 0.5, 0.3179], ["H", 0.5, 0.8333, 0.3179], ["H", 0.5, 0.3333, 0.3179], ["H", 0.6667, 0.6667, 0.3179], ["H", 0.8333, 0.0, 0.3179], ["H", 0.6667, 0.1667, 0.3179], ["H", 0.8333, 0.5, 0.3179], ["H", 0.0, 0.8333, 0.3179], ["H", 0.0, 0.3333, 0.3179], ["Si", 0.0019, 0.5029, 0.9983], ["Si", 0.1654, 0.8356, 0.9987], ["Si", 0.9982, 0.0041, 0.0019], ["Si", 0.1676, 0.3374, 0.0011], ["Si", 0.329, 0.6702, 0.9975], ["Si", 0.3324, 0.1704, 0.0019], ["Si", 0.4994, 0.5066, 0.0008], ["Si", 0.6654, 0.8461, 0.0004], ["Si", 0.499, 0.0077, 0.9988], ["Si", 0.6617, 0.3376, 0.0012], ["Si", 0.8337, 0.6725, 0.9995], ["Si", 0.8348, 0.1793, 0.0004], ["C", 0.165, 0.6697, 0.0121], ["C", 0.3324, 0.0031, 0.0123], ["C", 0.1655, 0.1698, 0.0134], ["C", 0.3322, 0.5058, 0.0128], ["C", 0.4964, 0.8386, 0.0114], ["C", 0.4974, 0.3382, 0.0139], ["C", 0.6672, 0.6762, 0.0122], ["C", 0.8331, 0.0085, 0.0131], ["C", 0.6648, 0.1719, 0.0132], ["C", 0.8329, 0.5037, 0.0117], ["C", 0.9999, 0.8376, 0.0127], ["C", 0.0019, 0.3388, 0.0129], ["Si", 0.1664, 0.6669, 0.0506], ["Si", 0.3335, 0.9999, 0.051], ["Si", 0.1665, 0.1671, 0.0518], ["Si", 0.333, 0.5016, 0.0511], ["Si", 0.4989, 0.8339, 0.0506], ["Si", 0.4996, 0.3341, 0.0518], ["Si", 0.6668, 0.6688, 0.051], ["Si", 0.833, 0.0013, 0.0515], ["Si", 0.6661, 0.1673, 0.0513], ["Si", 0.8338, 0.5008, 0.0507], ["Si", 0.0001, 0.8335, 0.0511], ["Si", 0.0003, 0.3346, 0.0513], ["C", 0.1667, 0.5, 0.0639], ["C", 0.3333, 0.8333, 0.0639], ["C", 0.1667, 1.0, 0.0639], ["C", 0.3333, 0.3333, 0.0639], ["C", 0.5, 0.6667, 0.0639], ["C", 0.5, 0.1667, 0.0639], ["C", 0.6667, 0.5, 0.0639], ["C", 0.8333, 0.8333, 0.0639], ["C", 0.6667, 1.0, 0.0639], ["C", 0.8333, 0.3333, 0.0639], ["C", 0.0, 0.6667, 0.0639], ["C", 0.0, 0.1667, 0.0639], ["Si", 0.1667, 0.5, 0.1024], ["Si", 0.3333, 0.8333, 0.1024], ["Si", 0.1667, 1.0, 0.1024], ["Si", 0.3333, 0.3333, 0.1024], ["Si", 0.5, 0.6667, 0.1024], ["Si", 0.5, 0.1667, 0.1024], ["Si", 0.6667, 0.5, 0.1024], ["Si", 0.8333, 0.8333, 0.1024], ["Si", 0.6667, 1.0, 0.1024], ["Si", 0.8333, 0.3333, 0.1024], ["Si", 0.0, 0.6667, 0.1024], ["Si", 0.0, 0.1667, 0.1024], ["C", 0.1667, 0.6667, 0.1153], ["C", 0.3333, 0.0, 0.1153], ["C", 0.1667, 0.1667, 0.1153], ["C", 0.3333, 0.5, 0.1153], ["C", 0.5, 0.8333, 0.1153], ["C", 0.5, 0.3333, 0.1153], ["C", 0.6667, 0.6667, 0.1153], ["C", 0.8333, 0.0, 0.1153], ["C", 0.6667, 0.1667, 0.1153], ["C", 0.8333, 0.5, 0.1153], ["C", 0.0, 0.8333, 0.1153], ["C", 0.0, 0.3333, 0.1153], ["Si", 0.1667, 0.6667, 0.1536], ["Si", 0.3333, 0.0, 0.1536], ["Si", 0.1667, 0.1667, 0.1536], ["Si", 0.3333, 0.5, 0.1536], ["Si", 0.5, 0.8333, 0.1536], ["Si", 0.5, 0.3333, 0.1536], ["Si", 0.6667, 0.6667, 0.1536], ["Si", 0.8333, 0.0, 0.1536], ["Si", 0.6667, 0.1667, 0.1536], ["Si", 0.8333, 0.5, 0.1536], ["Si", 0.0, 0.8333, 0.1536], ["Si", 0.0, 0.3333, 0.1536], ["C", 1.0, 0.5, 0.1663], ["C", 0.1667, 0.8333, 0.1663], ["C", 0.0, 0.0, 0.1663], ["C", 0.1667, 0.3333, 0.1663], ["C", 0.3333, 0.6667, 0.1663], ["C", 0.3333, 0.1667, 0.1663], ["C", 0.5, 0.5, 0.1663], ["C", 0.6667, 0.8333, 0.1663], ["C", 0.5, 1.0, 0.1663], ["C", 0.6667, 0.3333, 0.1663], ["C", 0.8333, 0.6667, 0.1663], ["C", 0.8333, 0.1667, 0.1663], ["Si", 1.0, 0.5, 0.2048], ["Si", 0.1667, 0.8333, 0.2048], ["Si", 0.0, 0.0, 0.2048], ["Si", 0.1667, 0.3333, 0.2048], ["Si", 0.3333, 0.6667, 0.2048], ["Si", 0.3333, 0.1667, 0.2048], ["Si", 0.5, 0.5, 0.2048], ["Si", 0.6667, 0.8333, 0.2048], ["Si", 0.5, 1.0, 0.2048], ["Si", 0.6667, 0.3333, 0.2048], ["Si", 0.8333, 0.6667, 0.2048], ["Si", 0.8333, 0.1667, 0.2048], ["C", 0.1667, 0.6667, 0.2177], ["C", 0.3333, 0.0, 0.2177], ["C", 0.1667, 0.1667, 0.2177], ["C", 0.3333, 0.5, 0.2177], ["C", 0.5, 0.8333, 0.2177], ["C", 0.5, 0.3333, 0.2177], ["C", 0.6667, 0.6667, 0.2177], ["C", 0.8333, 0.0, 0.2177], ["C", 0.6667, 0.1667, 0.2177], ["C", 0.8333, 0.5, 0.2177], ["C", 0.0, 0.8333, 0.2177], ["C", 0.0, 0.3333, 0.2177], ["H", 0.1667, 0.6667, 0.2394], ["H", 0.3333, 0.0, 0.2394], ["H", 0.1667, 0.1667, 0.2394], ["H", 0.3333, 0.5, 0.2394], ["H", 0.5, 0.8333, 0.2394], ["H", 0.5, 0.3333, 0.2394], ["H", 0.6667, 0.6667, 0.2394], ["H", 0.8333, 0.0, 0.2394], ["H", 0.6667, 0.1667, 0.2394], ["H", 0.8333, 0.5, 0.2394], ["H", 0.0, 0.8333, 0.2394], ["H", 0.0, 0.3333, 0.2394], ["N", 0.158, 0.8173, 0.5933], ["O", 0.1472, 0.092, 0.9173], ["Si", 0.4745, 0.3991, 0.9067], ["Ga", 0.1574, 0.7884, 0.6617], ["Si", 0.3843, 0.6909, 0.8768], ["O", 0.7484, 0.7066, 0.6793], ["O", 0.968, 0.7165, 0.744], ["O", 0.1123, 0.7568, 0.6978], ["Si", 0.4388, 0.486, 0.8453], ["O", 0.6224, 0.4346, 0.7004], ["O", 0.621, 0.5247, 0.9193], ["O", 0.3717, 0.1748, 0.6987], ["Ga", 0.3384, 0.6417, 0.7543], ["O", 0.6841, 0.89, 0.9659], ["Si", 0.522, 0.2824, 0.7156], ["O", 0.9976, 0.0087, 0.9676], ["O", 0.0007, 0.8051, 0.6452], ["O", 0.3958, 0.6097, 0.8498], ["Si", 0.3128, 0.4125, 0.6586], ["O", 0.6954, 0.0688, 0.9198], ["O", 0.2488, 0.1943, 0.783], ["O", 0.5698, 0.5443, 0.8237], ["O", 0.2861, 0.5755, 0.9], ["N", 0.1304, 0.6222, 0.6455], ["O", 0.5808, 0.6346, 0.722], ["Si", 0.8615, 0.6843, 0.8619], ["N", 0.3522, 0.4771, 0.7613], ["Ga", 0.1778, 0.6576, 0.6097], ["O", 0.7616, 0.7477, 0.8726], ["O", 0.6558, 0.023, 0.6321], ["O", 0.4956, 0.5061, 0.9679], ["Ga", 0.6817, 0.8475, 0.7699], ["O", 0.638, 0.3381, 0.9676], ["N", 0.5192, 0.0278, 0.9632], ["N", 0.3375, 0.6648, 0.5918], ["O", 0.164, 0.3661, 0.6768], ["N", 0.3083, 0.9716, 0.6479], ["O", 0.9871, 0.1472, 0.7794], ["Si", 0.9601, 0.1017, 0.7469], ["Ga", 0.9858, 0.8187, 0.609], ["N", 0.1487, 0.1829, 0.7343], ["Ga", 0.3487, 0.5146, 0.9504], ["N", 0.3279, 0.1567, 0.5924], ["O", 0.8144, 0.0265, 0.8783], ["Ga", 0.8391, 0.8411, 0.9505], ["O", 0.3092, 0.3416, 0.8324], ["Si", 0.0836, 0.0825, 0.7945], ["N", 0.0783, 0.0732, 0.829], ["Si", 0.2816, 0.1015, 0.8998], ["O", 0.3057, 0.5059, 0.6339], ["Ga", 0.9043, 0.8705, 0.6671], ["Si", 0.9122, 0.3439, 0.9439], ["O", 0.0104, 0.4802, 0.5901], ["Si", 0.8314, 0.1566, 0.8978], ["O", 0.4764, 0.4423, 0.8749], ["Ga", 0.0441, 0.8814, 0.828], ["O", 0.8329, 0.6762, 0.5912], ["O", 0.9574, 0.3051, 0.6343], ["Si", 0.1853, 0.208, 0.8502], ["Ga", 0.157, 0.6746, 0.9466], ["O", 0.5507, 0.7955, 0.8877], ["O", 0.2299, 0.934, 0.7381], ["Si", 0.6099, 0.5798, 0.6936], ["N", 0.9079, 0.1766, 0.7217], ["Ga", 0.1878, 0.043, 0.7169], ["Si", 0.6771, 0.0381, 0.9523], ["Ga", 0.1602, 0.3803, 0.8995], ["O", 0.6897, 0.8755, 0.5903], ["Ga", 0.0248, 0.4457, 0.6615], ["N", 0.3107, 0.2674, 0.6411], ["O", 0.3244, 0.3877, 0.9214], ["Si", 0.2911, 0.2976, 0.7563], ["Ga", 0.2696, 0.1056, 0.6635], ["N", 0.8558, 0.9149, 0.7486], ["Ga", 0.4866, 0.1729, 0.9474], ["O", 0.7998, 0.5168, 0.8726], ["O", 0.7908, 0.2608, 0.878], ["N", 0.3202, 0.6619, 0.9622], ["N", 0.807, 0.4029, 0.9251], ["O", 0.1666, 0.8294, 0.9659], ["Ga", 0.736, 0.5093, 0.9451], ["N", 0.4849, 0.5011, 0.594], ["O", 0.4585, 0.5057, 0.6756], ["Si", 0.904, 0.7947, 0.7635], ["O", 0.2948, 0.7715, 0.8685], ["O", 0.8363, 0.9267, 0.6376], ["Ga", 0.7982, 0.2558, 0.7108], ["N", 0.8265, 0.1903, 0.9653], ["N", 0.4501, 0.2281, 0.9129], ["N", 0.0777, 0.0372, 0.684], ["O", 0.4858, 0.0022, 0.5902], ["O", 0.7939, 0.8719, 0.9184], ["O", 0.2728, 0.9475, 0.8999], ["Si", 0.796, 0.3974, 0.8922], ["Ga", 0.0635, 0.2023, 0.6986], ["Si", 0.991, 0.3242, 0.6031], ["O", 0.6967, 0.831, 0.8079], ["O", 0.1785, 0.328, 0.9671], ["N", 0.7258, 0.6551, 0.7754], ["O", 0.2682, 0.147, 0.8693], ["Ga", 0.3199, 0.9861, 0.6102], ["O", 0.5526, 0.7321, 0.631], ["Ga", 0.6571, 0.1519, 0.609], ["O", 0.0216, 0.0003, 0.5921], ["Si", 0.7248, 0.8573, 0.8891], ["Si", 0.6864, 0.8929, 0.6238], ["N", 0.0081, 0.4932, 0.9634], ["Si", 0.7035, 0.6837, 0.8095], ["Si", 0.1294, 0.7623, 0.7305], ["N", 0.0447, 0.7869, 0.8625], ["O", 0.0986, 0.678, 0.9106], ["O", 0.11, 0.2774, 0.8686], ["N", 0.022, 0.8975, 0.7892], ["Ga", 0.5541, 0.5433, 0.7542], ["O", 0.4549, 0.321, 0.7439], ["O", 0.8813, 0.3871, 0.6852], ["Si", 0.4289, 0.6059, 0.6119], ["O", 0.504, 0.806, 0.7611], ["O", 0.3265, 0.1664, 0.9678], ["Ga", 0.1648, 0.1633, 0.9505], ["O", 0.8373, 0.1927, 0.5886], ["Si", 0.1726, 0.7909, 0.8855], ["Ga", 0.4863, 0.3363, 0.6083], ["N", 0.831, 0.6792, 0.9648], ["O", 0.8407, 0.6939, 0.8283], ["N", 0.1294, 0.3077, 0.5907], ["O", 0.6213, 0.2129, 0.7228], ["N", 0.6483, 0.3149, 0.5967], ["N", 0.9787, 0.2828, 0.9173], ["Ga", 0.1829, 0.188, 0.6085], ["O", 0.1897, 0.6608, 0.7428]]}, "structure_after_r2scan": {"lattice_angstrom": [[9.228, 5.328, 0.0], [-9.228, 5.328, 0.0], [0.0, 0.0, 49.166]], "sites_fractional": [["Si", 0.0002, 0.4965, 0.5559], ["Si", 0.1639, 0.8267, 0.5573], ["Si", 0.0046, 0.9992, 0.5578], ["Si", 0.1642, 0.3293, 0.5564], ["Si", 0.336, 0.6641, 0.5575], ["Si", 0.3332, 0.1625, 0.5569], ["Si", 0.4979, 0.5005, 0.5588], ["Si", 0.6717, 0.8394, 0.558], ["Si", 0.496, 0.9953, 0.5564], ["Si", 0.6635, 0.3289, 0.5608], ["Si", 0.831, 0.6657, 0.5583], ["Si", 0.8338, 0.1673, 0.5546], ["C", 0.1672, 0.6634, 0.5446], ["C", 0.3304, 0.9951, 0.5442], ["C", 0.1681, 0.1647, 0.5442], ["C", 0.3322, 0.497, 0.5444], ["C", 0.5019, 0.8325, 0.5446], ["C", 0.5012, 0.3334, 0.5459], ["C", 0.6656, 0.6677, 0.5456], ["C", 0.8388, 0.0021, 0.5447], ["C", 0.6642, 0.1644, 0.5449], ["C", 0.8311, 0.4967, 0.5463], ["C", 0.9992, 0.8309, 0.5448], ["C", 0.9998, 0.3324, 0.5429], ["Si", 0.1668, 0.6662, 0.5061], ["Si", 0.3323, 0.9989, 0.506], ["Si", 0.167, 0.1662, 0.506], ["Si", 0.3334, 0.4994, 0.5063], ["Si", 0.5004, 0.8329, 0.5063], ["Si", 0.5007, 0.3339, 0.5069], ["Si", 0.6661, 0.6669, 0.5068], ["Si", 0.8346, 0.0001, 0.5061], ["Si", 0.6658, 0.1667, 0.5063], ["Si", 0.8321, 0.4989, 0.5069], ["Si", 0.9998, 0.8331, 0.5064], ["Si", 0.0003, 0.3335, 0.5053], ["C", 0.1667, 0.5, 0.4935], ["C", 0.3333, 0.8333, 0.4935], ["C", 0.1667, 1.0, 0.4935], ["C", 0.3333, 0.3333, 0.4935], ["C", 0.5, 0.6667, 0.4935], ["C", 0.5, 0.1667, 0.4935], ["C", 0.6667, 0.5, 0.4935], ["C", 0.8333, 0.8333, 0.4935], ["C", 0.6667, 1.0, 0.4935], ["C", 0.8333, 0.3333, 0.4935], ["C", 0.0, 0.6667, 0.4935], ["C", 0.0, 0.1667, 0.4935], ["Si", 0.1667, 0.5, 0.455], ["Si", 0.3333, 0.8333, 0.455], ["Si", 0.1667, 1.0, 0.455], ["Si", 0.3333, 0.3333, 0.455], ["Si", 0.5, 0.6667, 0.455], ["Si", 0.5, 0.1667, 0.455], ["Si", 0.6667, 0.5, 0.455], ["Si", 0.8333, 0.8333, 0.455], ["Si", 0.6667, 1.0, 0.455], ["Si", 0.8333, 0.3333, 0.455], ["Si", 0.0, 0.6667, 0.455], ["Si", 0.0, 0.1667, 0.455], ["C", 0.1667, 0.6667, 0.4421], ["C", 0.3333, 0.0, 0.4421], ["C", 0.1667, 0.1667, 0.4421], ["C", 0.3333, 0.5, 0.4421], ["C", 0.5, 0.8333, 0.4421], ["C", 0.5, 0.3333, 0.4421], ["C", 0.6667, 0.6667, 0.4421], ["C", 0.8333, 0.0, 0.4421], ["C", 0.6667, 0.1667, 0.4421], ["C", 0.8333, 0.5, 0.4421], ["C", 0.0, 0.8333, 0.4421], ["C", 0.0, 0.3333, 0.4421], ["Si", 0.1667, 0.6667, 0.4037], ["Si", 0.3333, 0.0, 0.4037], ["Si", 0.1667, 0.1667, 0.4037], ["Si", 0.3333, 0.5, 0.4037], ["Si", 0.5, 0.8333, 0.4037], ["Si", 0.5, 0.3333, 0.4037], ["Si", 0.6667, 0.6667, 0.4037], ["Si", 0.8333, 0.0, 0.4037], ["Si", 0.6667, 0.1667, 0.4037], ["Si", 0.8333, 0.5, 0.4037], ["Si", 0.0, 0.8333, 0.4037], ["Si", 0.0, 0.3333, 0.4037], ["C", 1.0, 0.5, 0.3911], ["C", 0.1667, 0.8333, 0.3911], ["C", 0.0, 0.0, 0.3911], ["C", 0.1667, 0.3333, 0.3911], ["C", 0.3333, 0.6667, 0.3911], ["C", 0.3333, 0.1667, 0.3911], ["C", 0.5, 0.5, 0.3911], ["C", 0.6667, 0.8333, 0.3911], ["C", 0.5, 1.0, 0.3911], ["C", 0.6667, 0.3333, 0.3911], ["C", 0.8333, 0.6667, 0.3911], ["C", 0.8333, 0.1667, 0.3911], ["Si", 1.0, 0.5, 0.3525], ["Si", 0.1667, 0.8333, 0.3525], ["Si", 0.0, 0.0, 0.3525], ["Si", 0.1667, 0.3333, 0.3525], ["Si", 0.3333, 0.6667, 0.3525], ["Si", 0.3333, 0.1667, 0.3525], ["Si", 0.5, 0.5, 0.3525], ["Si", 0.6667, 0.8333, 0.3525], ["Si", 0.5, 1.0, 0.3525], ["Si", 0.6667, 0.3333, 0.3525], ["Si", 0.8333, 0.6667, 0.3525], ["Si", 0.8333, 0.1667, 0.3525], ["C", 0.1667, 0.6667, 0.3397], ["C", 0.3333, 0.0, 0.3397], ["C", 0.1667, 0.1667, 0.3397], ["C", 0.3333, 0.5, 0.3397], ["C", 0.5, 0.8333, 0.3397], ["C", 0.5, 0.3333, 0.3397], ["C", 0.6667, 0.6667, 0.3397], ["C", 0.8333, 0.0, 0.3397], ["C", 0.6667, 0.1667, 0.3397], ["C", 0.8333, 0.5, 0.3397], ["C", 0.0, 0.8333, 0.3397], ["C", 0.0, 0.3333, 0.3397], ["H", 0.1667, 0.6667, 0.3179], ["H", 0.3333, 0.0, 0.3179], ["H", 0.1667, 0.1667, 0.3179], ["H", 0.3333, 0.5, 0.3179], ["H", 0.5, 0.8333, 0.3179], ["H", 0.5, 0.3333, 0.3179], ["H", 0.6667, 0.6667, 0.3179], ["H", 0.8333, 0.0, 0.3179], ["H", 0.6667, 0.1667, 0.3179], ["H", 0.8333, 0.5, 0.3179], ["H", 0.0, 0.8333, 0.3179], ["H", 0.0, 0.3333, 0.3179], ["Si", 0.0014, 0.4986, 0.9984], ["Si", 0.1654, 0.8319, 0.9986], ["Si", 0.9985, 0.001, 0.0017], ["Si", 0.1677, 0.3337, 0.0008], ["Si", 0.3295, 0.6662, 0.9974], ["Si", 0.3324, 0.167, 0.0018], ["Si", 0.4992, 0.5032, 0.0006], ["Si", 0.6656, 0.8417, 0.0004], ["Si", 0.4996, 0.0039, 0.9989], ["Si", 0.6616, 0.3343, 0.0012], ["Si", 0.8336, 0.6683, 0.9995], ["Si", 0.8346, 0.1752, 0.0005], ["C", 0.1651, 0.6665, 0.0121], ["C", 0.3325, 0.9999, 0.0123], ["C", 0.1656, 0.1667, 0.0133], ["C", 0.3321, 0.5022, 0.0127], ["C", 0.4968, 0.8348, 0.0115], ["C", 0.4973, 0.3353, 0.0138], ["C", 0.6672, 0.6726, 0.0122], ["C", 0.8332, 0.0049, 0.013], ["C", 0.6651, 0.1691, 0.0133], ["C", 0.8329, 0.5001, 0.0118], ["C", 0.0001, 0.8347, 0.0126], ["C", 0.0021, 0.3352, 0.0129], ["Si", 0.1664, 0.6663, 0.0505], ["Si", 0.3335, 0.9994, 0.0509], ["Si", 0.1665, 0.1666, 0.0517], ["Si", 0.3328, 0.5008, 0.051], ["Si", 0.4988, 0.8332, 0.0506], ["Si", 0.4994, 0.3336, 0.0517], ["Si", 0.6668, 0.6682, 0.0509], ["Si", 0.8331, 0.0008, 0.0514], ["Si", 0.6661, 0.167, 0.0513], ["Si", 0.8337, 0.5002, 0.0507], ["Si", 0.0001, 0.8331, 0.051], ["Si", 0.0004, 0.334, 0.0512], ["C", 0.1667, 0.5, 0.0639], ["C", 0.3333, 0.8333, 0.0639], ["C", 0.1667, 1.0, 0.0639], ["C", 0.3333, 0.3333, 0.0639], ["C", 0.5, 0.6667, 0.0639], ["C", 0.5, 0.1667, 0.0639], ["C", 0.6667, 0.5, 0.0639], ["C", 0.8333, 0.8333, 0.0639], ["C", 0.6667, 1.0, 0.0639], ["C", 0.8333, 0.3333, 0.0639], ["C", 0.0, 0.6667, 0.0639], ["C", 0.0, 0.1667, 0.0639], ["Si", 0.1667, 0.5, 0.1024], ["Si", 0.3333, 0.8333, 0.1024], ["Si", 0.1667, 1.0, 0.1024], ["Si", 0.3333, 0.3333, 0.1024], ["Si", 0.5, 0.6667, 0.1024], ["Si", 0.5, 0.1667, 0.1024], ["Si", 0.6667, 0.5, 0.1024], ["Si", 0.8333, 0.8333, 0.1024], ["Si", 0.6667, 1.0, 0.1024], ["Si", 0.8333, 0.3333, 0.1024], ["Si", 0.0, 0.6667, 0.1024], ["Si", 0.0, 0.1667, 0.1024], ["C", 0.1667, 0.6667, 0.1153], ["C", 0.3333, 0.0, 0.1153], ["C", 0.1667, 0.1667, 0.1153], ["C", 0.3333, 0.5, 0.1153], ["C", 0.5, 0.8333, 0.1153], ["C", 0.5, 0.3333, 0.1153], ["C", 0.6667, 0.6667, 0.1153], ["C", 0.8333, 0.0, 0.1153], ["C", 0.6667, 0.1667, 0.1153], ["C", 0.8333, 0.5, 0.1153], ["C", 0.0, 0.8333, 0.1153], ["C", 0.0, 0.3333, 0.1153], ["Si", 0.1667, 0.6667, 0.1536], ["Si", 0.3333, 0.0, 0.1536], ["Si", 0.1667, 0.1667, 0.1536], ["Si", 0.3333, 0.5, 0.1536], ["Si", 0.5, 0.8333, 0.1536], ["Si", 0.5, 0.3333, 0.1536], ["Si", 0.6667, 0.6667, 0.1536], ["Si", 0.8333, 0.0, 0.1536], ["Si", 0.6667, 0.1667, 0.1536], ["Si", 0.8333, 0.5, 0.1536], ["Si", 0.0, 0.8333, 0.1536], ["Si", 0.0, 0.3333, 0.1536], ["C", 1.0, 0.5, 0.1663], ["C", 0.1667, 0.8333, 0.1663], ["C", 0.0, 0.0, 0.1663], ["C", 0.1667, 0.3333, 0.1663], ["C", 0.3333, 0.6667, 0.1663], ["C", 0.3333, 0.1667, 0.1663], ["C", 0.5, 0.5, 0.1663], ["C", 0.6667, 0.8333, 0.1663], ["C", 0.5, 1.0, 0.1663], ["C", 0.6667, 0.3333, 0.1663], ["C", 0.8333, 0.6667, 0.1663], ["C", 0.8333, 0.1667, 0.1663], ["Si", 1.0, 0.5, 0.2048], ["Si", 0.1667, 0.8333, 0.2048], ["Si", 0.0, 0.0, 0.2048], ["Si", 0.1667, 0.3333, 0.2048], ["Si", 0.3333, 0.6667, 0.2048], ["Si", 0.3333, 0.1667, 0.2048], ["Si", 0.5, 0.5, 0.2048], ["Si", 0.6667, 0.8333, 0.2048], ["Si", 0.5, 1.0, 0.2048], ["Si", 0.6667, 0.3333, 0.2048], ["Si", 0.8333, 0.6667, 0.2048], ["Si", 0.8333, 0.1667, 0.2048], ["C", 0.1667, 0.6667, 0.2177], ["C", 0.3333, 0.0, 0.2177], ["C", 0.1667, 0.1667, 0.2177], ["C", 0.3333, 0.5, 0.2177], ["C", 0.5, 0.8333, 0.2177], ["C", 0.5, 0.3333, 0.2177], ["C", 0.6667, 0.6667, 0.2177], ["C", 0.8333, 0.0, 0.2177], ["C", 0.6667, 0.1667, 0.2177], ["C", 0.8333, 0.5, 0.2177], ["C", 0.0, 0.8333, 0.2177], ["C", 0.0, 0.3333, 0.2177], ["H", 0.1667, 0.6667, 0.2394], ["H", 0.3333, 0.0, 0.2394], ["H", 0.1667, 0.1667, 0.2394], ["H", 0.3333, 0.5, 0.2394], ["H", 0.5, 0.8333, 0.2394], ["H", 0.5, 0.3333, 0.2394], ["H", 0.6667, 0.6667, 0.2394], ["H", 0.8333, 0.0, 0.2394], ["H", 0.6667, 0.1667, 0.2394], ["H", 0.8333, 0.5, 0.2394], ["H", 0.0, 0.8333, 0.2394], ["H", 0.0, 0.3333, 0.2394], ["N", 0.1595, 0.8139, 0.593], ["O", 0.1505, 0.0806, 0.9173], ["Si", 0.4765, 0.3873, 0.907], ["Ga", 0.1668, 0.7858, 0.6612], ["Si", 0.3893, 0.6773, 0.8771], ["O", 0.7577, 0.6942, 0.6787], ["O", 0.9825, 0.6982, 0.7445], ["O", 0.1226, 0.7556, 0.6974], ["Si", 0.444, 0.4737, 0.8453], ["O", 0.6294, 0.4184, 0.6984], ["O", 0.6225, 0.5146, 0.9193], ["O", 0.3814, 0.1595, 0.698], ["Ga", 0.3526, 0.6255, 0.7529], ["O", 0.6851, 0.8838, 0.9658], ["Si", 0.5324, 0.2682, 0.7145], ["O", 0.9986, 0.0052, 0.9674], ["O", 0.0072, 0.7993, 0.6446], ["O", 0.3999, 0.5967, 0.8499], ["Si", 0.3223, 0.4078, 0.6587], ["O", 0.6974, 0.0572, 0.9198], ["O", 0.2621, 0.1771, 0.7824], ["O", 0.5772, 0.5324, 0.8241], ["O", 0.2895, 0.5616, 0.9002], ["N", 0.1387, 0.6186, 0.6455], ["O", 0.5952, 0.6182, 0.7224], ["Si", 0.8696, 0.6735, 0.8617], ["N", 0.3638, 0.4605, 0.7608], ["Ga", 0.1796, 0.6551, 0.6096], ["O", 0.7692, 0.7381, 0.8717], ["O", 0.6634, 0.0229, 0.6321], ["O", 0.4966, 0.504, 0.9678], ["Ga", 0.6964, 0.8301, 0.7694], ["O", 0.6382, 0.333, 0.9677], ["N", 0.5204, 0.021, 0.9634], ["N", 0.3384, 0.6602, 0.592], ["O", 0.1734, 0.3577, 0.6769], ["N", 0.3161, 0.9678, 0.6468], ["O", 0.0003, 0.1297, 0.7788], ["Si", 0.9728, 0.0838, 0.7464], ["Ga", 0.9884, 0.8154, 0.6086], ["N", 0.161, 0.1697, 0.7337], ["Ga", 0.3496, 0.5091, 0.9499], ["N", 0.3285, 0.1541, 0.5922], ["O", 0.8171, 0.0147, 0.8785], ["Ga", 0.8415, 0.8354, 0.9509], ["O", 0.3154, 0.3289, 0.8323], ["Si", 0.0971, 0.0664, 0.7941], ["N", 0.09, 0.0598, 0.8286], ["Si", 0.2853, 0.0885, 0.9001], ["O", 0.3122, 0.5023, 0.6346], ["Ga", 0.9109, 0.8622, 0.6669], ["Si", 0.9139, 0.336, 0.944], ["O", 0.0125, 0.4785, 0.5902], ["Si", 0.8333, 0.1446, 0.8979], ["O", 0.4775, 0.4287, 0.8751], ["Ga", 0.0557, 0.8674, 0.828], ["O", 0.8341, 0.6746, 0.5911], ["O", 0.9615, 0.3042, 0.6346], ["Si", 0.1928, 0.1941, 0.8501], ["Ga", 0.158, 0.6679, 0.9469], ["O", 0.5559, 0.7801, 0.888], ["O", 0.2404, 0.9223, 0.7382], ["Si", 0.6202, 0.567, 0.6932], ["N", 0.9168, 0.1582, 0.7218], ["Ga", 0.198, 0.0281, 0.7161], ["Si", 0.6776, 0.031, 0.9524], ["Ga", 0.1625, 0.3654, 0.8994], ["O", 0.6933, 0.8747, 0.5904], ["Ga", 0.0383, 0.4431, 0.662], ["N", 0.3198, 0.2645, 0.6408], ["O", 0.3264, 0.3752, 0.9218], ["Si", 0.3031, 0.2812, 0.7558], ["Ga", 0.2773, 0.1003, 0.6628], ["N", 0.871, 0.8971, 0.748], ["Ga", 0.4883, 0.1665, 0.9479], ["O", 0.8058, 0.5063, 0.8725], ["O", 0.793, 0.2487, 0.8782], ["N", 0.3186, 0.6538, 0.9622], ["N", 0.8079, 0.3927, 0.9253], ["O", 0.1668, 0.8237, 0.9658], ["Ga", 0.7393, 0.5028, 0.945], ["N", 0.485, 0.4975, 0.594], ["O", 0.4678, 0.4996, 0.6757], ["Si", 0.9183, 0.7779, 0.7636], ["O", 0.3028, 0.7612, 0.8692], ["O", 0.8387, 0.9194, 0.638], ["Ga", 0.8128, 0.2437, 0.7114], ["N", 0.8268, 0.183, 0.9653], ["N", 0.4525, 0.2171, 0.9131], ["N", 0.088, 0.0286, 0.6834], ["O", 0.4885, 0.9995, 0.5901], ["O", 0.8007, 0.8582, 0.918], ["O", 0.2768, 0.9348, 0.9008], ["Si", 0.801, 0.387, 0.8922], ["Ga", 0.0751, 0.1924, 0.6985], ["Si", 0.9935, 0.3227, 0.6034], ["O", 0.7099, 0.8171, 0.8075], ["O", 0.1796, 0.3229, 0.9669], ["N", 0.738, 0.6392, 0.7756], ["O", 0.274, 0.1315, 0.8693], ["Ga", 0.322, 0.9837, 0.6094], ["O", 0.5547, 0.7308, 0.631], ["Ga", 0.6588, 0.1488, 0.6089], ["O", 0.0237, 0.9971, 0.592], ["Si", 0.7304, 0.8447, 0.8889], ["Si", 0.6904, 0.8903, 0.6239], ["N", 0.0084, 0.4866, 0.9635], ["Si", 0.7134, 0.6684, 0.8096], ["Si", 0.1429, 0.7514, 0.7299], ["N", 0.0529, 0.7743, 0.8625], ["O", 0.1014, 0.6662, 0.9107], ["O", 0.1158, 0.261, 0.8688], ["N", 0.0348, 0.8814, 0.7893], ["Ga", 0.5661, 0.5256, 0.7543], ["O", 0.4676, 0.3058, 0.7431], ["O", 0.9057, 0.3855, 0.688], ["Si", 0.4312, 0.6031, 0.612], ["O", 0.5185, 0.7871, 0.7603], ["O", 0.3271, 0.1618, 0.9678], ["Ga", 0.1666, 0.1584, 0.9499], ["O", 0.8391, 0.1938, 0.5887], ["Si", 0.1791, 0.7794, 0.8858], ["Ga", 0.4869, 0.3329, 0.6087], ["N", 0.8327, 0.6727, 0.9648], ["O", 0.8501, 0.679, 0.8282], ["N", 0.1301, 0.3044, 0.5909], ["O", 0.6336, 0.2008, 0.7217], ["N", 0.6459, 0.3091, 0.5967], ["N", 0.9809, 0.2719, 0.9173], ["Ga", 0.1847, 0.1852, 0.6086], ["O", 0.209, 0.6507, 0.7401]]}, "definitions": "The barrier for holes is the channel's valence edge less the insulator's, and that for electrons is the insulator's conduction edge less the channel's. By our own rule, the glass's valence edge passes over one filled level for every 20 anions, which in oxides usually puts it 0.2 to 0.7 eV under the highest, and with nitrogen can put it further. Its conduction edge passes over up to as many empty levels that are spread over fewer than ten atoms.", "run_times": ["r²SCAN and HSE06 on the channel's crystal (8 atoms): 8 s on 16 vCPUs (Intel Xeon).", "melt, quench and vibrations of the glass with PET-MAD, 6 runs (126 atoms): 2,041 to 3,072 s each on 4 vCPUs (AMD EPYC).", "r²SCAN relaxation of the glass in the DFT code, 6 runs (126 atoms): 145 to 223 s each on 16 vCPUs (AMD EPYC).", "levels of the glass in the DFT code, once with HSE06 and twice with dielectric-dependent PBE0, 6 runs (126 atoms): 369 to 1,123 s each on 16 vCPUs (AMD EPYC, Intel Xeon).", "melt and quench of the insulator on the channel with PET-MAD, 10 runs (299 atoms): 1,164 to 3,188 s each on 16 vCPUs (AMD EPYC).", "r²SCAN relaxation of the stack in the DFT code, 10 runs (395 atoms): 195 to 670 s each on 16 vCPUs (AMD EPYC, Intel Xeon)."]}